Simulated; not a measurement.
{"formula": "KAl(NH2)4", "space_group": "C222_1", "property": "refractive index and optical absorption", "method": {"name": "r²SCAN by independent particles, moved to HSE06's gap, without excitons, local fields, phonons or spin–orbit coupling", "program": "dft", "known_error": "In our tests on 54 crystals with direct gaps over 1.2 eV, it missed the refractive index measured below the gap by 3% on average, while Abbe numbers were about a quarter too high, and absorption near the edge was often only half the measured."}, "notes": ["The remaining notes are on the crystal's structure and ground state.", "The gap in r²SCAN is typically 20 to 30% too narrow, by our tests."], "caution": "The crystal's structure or ground state is in some doubt; see the notes after the results.", "structure": {"cell": {"a": 5.774, "b": 10.014, "c": 9.762}, "sites": [["K", "4b", 0, 0.2428, 0.25], ["Al", "4a", 0.4462, 0, 0], ["N", "8c", 0.1537, 0.3637, 0.96], ["N", "8c", 0.2533, 0.0173, 0.8501], ["H", "8c", 0.08, 0.0278, 0.8601], ["H", "8c", 0.1095, 0.2711, 0.9276], ["H", "8c", 0.1975, 0.1456, 0.514], ["H", "8c", 0.2126, 0.4786, 0.744]], "relaxed_in": "r²SCAN", "starting_structure": "a calculated one from the Open Quantum Materials Database"}, "values": {"refractive_index_at_long_wavelengths": 1.56, "electronic_permittivity": 2.44, "refractive_index_at_589_nm": 1.58, "refractive_index_at_589_nm_by_polarisation": {"along a": 1.56, "along b": 1.59, "along c": 1.59}, "birefringence_at_long_wavelengths": 0.02, "birefringence_at_589_nm": 0.026, "abbe_number": 44, "onset_of_direct_absorption_at_1_per_μm_eV": 4.94, "onset_above_band_gap_eV": 0.51, "onset_of_direct_absorption_at_10_per_μm_eV": 6.08, "direct_absorption_at_589_nm_per_μm": 0, "efficiency_of_an_ideal_solar_cell_0.5_μm_thick_by_direct_absorption_percent": 0.0}, "ground_state": {"method": "r²SCAN", "program": "dft", "energy_above_hull_meV_per_atom": 0, "magnetic_order": "none"}, "notes_on_the_results": {"notes": ["Every transition is moved up by 0.96 eV, which makes the least direct gap 4.63 eV, as in HSE06. The band gap in HSE06 is 4.43 eV, and without phonons nothing is absorbed between the two.", "The transition across r²SCAN's least direct gap, at Γ, is forbidden or nearly so: its Kane energy 2|p|²/m is under 0.01 eV. The first transition at that point whose mean Kane energy is 1 eV or more lies 0.42 eV higher.", "Direct absorption that is under 1 per μm, but can still matter in a thick piece, begins at the least direct gap of 4.63 eV.", "Some polarisation reaches 1 per μm at 4.92 eV, and at 5.07 eV all of them do, a spread of 0.15 eV. By axis, it is first reached at 5.07 eV along a, 4.92 eV along b and 5.00 eV along c.", "Up to 12 eV, the mean ε₂, smoothed by 0.1 eV, has a peak of 2.1 at 8.8 eV.", "The onsets share the error of HSE06's gap. In our tests on crystals other than halides to which it gave 4 to 6 eV, HSE06 missed 14 measured band gaps by 0.4 eV on average, nearly always too narrow, and 28 edges of absorption by as much, either way.", "The remaining notes are on the crystal's structure and ground state.", "Learned potentials relaxed some other structures of this formula and put them higher, and DFT didn't calculate them, so one may still be lower."]}, "run_times": {"this_property": ["HSE06 single point with band energies (28 atoms, 24 k-points, bands at 3 k-points): 20 s on 16 vCPUs (Intel Xeon).", "r²SCAN single point with independent-particle optics (28 atoms, 75 k-points, 109 bands, k·p interpolation between the k-points): 76 s on 4 vCPUs (Intel Xeon).", "r²SCAN single point with independent-particle optics (28 atoms, 75 k-points, 1 k-point for the optics, 43 empty bands): 45 s on 4 vCPUs (Intel Xeon).", "Together these used 13 vCPU-minutes."]}}